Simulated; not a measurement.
{"formula": "Sc2TiO5", "space_group": "Cmcm", "property": "phonon spectrum", "method": {"name": "harmonic phonons by finite displacements in r²SCAN", "program": "The DFT code for the forces and phonopy 4.13 for the interpolation, with our own scripts for the force constants and sums", "known_error": "In our tests of r²SCAN on insulators without moments, the highest optical frequency at Γ, without any longitudinal shift, was typically 1.3% from the measured one (91 crystals) and the entropy at 298 K 1.2% (62), with nine in ten within about 6 and 4%, but one soft polar mode was 30% too low."}, "notes": ["The force constants are from frozen waves at 6 distinct wavevectors, on a superlattice that is at least 7 Å across.", "The LO–TO splitting is from Born charges and ε∞ found by perturbation theory with r²SCAN.", "The optical frequencies at Γ are without the shift of the longitudinal modes.", "The sums over the modes are given whether or not the crystal survives to each temperature, and leave out anharmonicity and thermal expansion.", "An instability between the calculated wavevectors could be missed, as could a weak one to a uniform strain.", "The Debye temperature is that of a Debye spectrum with the same mean frequency, and can lie far from the usual one, which rests on the sound waves.", "The dispersion's lines are in the reciprocal axes of the conventional cell, and run from Γ up to the wave that doubles the primitive cell. A point with * is interpolated, which is least sure for the lowest branches, and can make a real mode imaginary. At ζ = 0 the longitudinal modes have their shift for that direction. On a superlattice under 10 Å across, a low mode with * can be off by half or more, as one was in our test of HfVGe. Here the interpolation may well make the lowest modes too soft.", "Wavevectors q are in the reciprocal axes of the conventional cell. After ≡ comes the shortest equivalent one.", "The remaining notes are on the crystal's structure and ground state.", "In a wide-gap oxide of Ti, V, Nb, Ta, Mo or W, the gap in r²SCAN is typically 0 to 15% below the measured edge of absorption, by our tests."], "caution": "Some of these results are doubtful; see the notes after them.", "values": {"has_imaginary_modes": false, "highest_frequency_cm-1": 861, "optical_frequencies_at_gamma_cm-1": [102, 138, 139, 144, 151, 158, 202, 213, 219, 223, 228, 247, 260, 266, 266, 267, 281, 326, 329, 330, 357, 372, 384, 394, 405, 410, 417, 423, 438, 438, 444, 451, 456, 497, 517, 528, 555, 590, 599, 605, 615, 625, 746, 766, 780], "highest_longitudinal_frequency_at_gamma_cm-1": 861, "frequencies_at_zone_boundary_cm-1": {"q = (1, 0, 0) ≡ (0, 1, 0)": [65, 114, 118, 128, 133, 163, 164, 170, 174, 176, 197, 210, 213, 227, 246, 266, 269, 270, 278, 286, 317, 317, 336, 347, 352, 359, 375, 398, 405, 412, 425, 432, 450, 453, 480, 507, 517, 536, 554, 568, 590, 599, 625, 633, 643, 700, 813, 833], "q = (0, 0, 1/2)": [74, 74, 76, 76, 136, 136, 145, 145, 174, 174, 225, 225, 233, 233, 236, 236, 250, 250, 299, 299, 329, 329, 355, 355, 395, 395, 408, 408, 416, 416, 434, 434, 456, 456, 474, 474, 518, 518, 568, 568, 591, 591, 617, 617, 754, 754, 779, 779], "q = (1, 0, 1/2) ≡ (0, 1, 1/2)": [98, 98, 134, 134, 134, 134, 155, 155, 186, 186, 210, 210, 213, 213, 256, 256, 274, 274, 276, 276, 324, 324, 333, 333, 367, 367, 392, 392, 409, 409, 413, 413, 455, 455, 499, 499, 520, 520, 567, 567, 598, 598, 617, 617, 676, 676, 822, 822], "q = (1/2, 1/2, 0)": [125, 142, 155, 160, 171, 178, 186, 203, 207, 216, 228, 229, 296, 304, 307, 310, 313, 320, 326, 331, 332, 344, 357, 365, 377, 381, 388, 392, 394, 401, 413, 423, 455, 467, 474, 479, 503, 515, 550, 574, 578, 618, 682, 692, 705, 744, 766, 782], "q = (1/2, 1/2, 1/2)": [140, 140, 157, 157, 169, 169, 206, 206, 218, 218, 223, 223, 291, 291, 304, 304, 318, 318, 326, 326, 336, 336, 360, 360, 368, 368, 386, 386, 419, 419, 440, 440, 445, 445, 477, 477, 510, 510, 553, 553, 605, 605, 686, 686, 722, 722, 777, 777]}, "dispersion_cm-1": {"(ζ, 0, 0)": {"ζ = 0": [0, 0, 0, 102, 138, 139, 151, 158, 187, 202, 213, 219, 223, 228, 247, 266, 266, 267, 273, 281, 326, 329, 330, 357, 372, 384, 394, 410, 417, 423, 438, 438, 444, 451, 456, 497, 517, 528, 549, 555, 599, 605, 615, 625, 746, 766, 779, 780], "ζ = 1/2*": [141, 141, 153, 162, 177, 182, 186, 192, 193, 194, 212, 240, 302, 306, 307, 308, 315, 322, 326, 345, 347, 351, 358, 364, 369, 389, 389, 393, 394, 396, 408, 414, 433, 471, 476, 494, 504, 515, 552, 574, 578, 618, 680, 692, 702, 745, 765, 782], "ζ = 1": [65, 114, 118, 128, 133, 163, 164, 170, 174, 176, 197, 210, 213, 227, 246, 266, 269, 270, 278, 286, 317, 317, 336, 347, 352, 359, 375, 398, 405, 412, 425, 432, 450, 453, 480, 507, 517, 536, 554, 568, 590, 599, 625, 633, 643, 700, 813, 833]}, "(0, ζ, 0)": {"ζ = 0": [0, 0, 0, 102, 138, 139, 144, 151, 158, 202, 213, 219, 223, 229, 247, 260, 266, 266, 267, 281, 326, 329, 330, 372, 374, 384, 394, 405, 410, 417, 425, 438, 438, 451, 456, 497, 517, 528, 555, 584, 590, 599, 615, 625, 644, 766, 780, 861], "ζ = 1/2*": [40, 69, 110, 132, 135, 154, 159, 161, 163, 191, 193, 206, 215, 221, 241, 266, 267, 271, 282, 300, 304, 321, 340, 348, 357, 377, 392, 403, 407, 411, 413, 436, 446, 452, 467, 502, 521, 531, 555, 590, 590, 599, 625, 626, 626, 745, 791, 850], "ζ = 1": [65, 114, 118, 128, 133, 163, 164, 170, 174, 176, 197, 210, 213, 227, 246, 266, 269, 270, 278, 286, 317, 317, 336, 347, 352, 359, 375, 398, 405, 412, 425, 432, 450, 453, 480, 507, 517, 536, 554, 568, 590, 599, 625, 633, 643, 700, 813, 833]}, "(0, 0, ζ)": {"ζ = 0": [0, 0, 0, 102, 138, 139, 144, 151, 158, 202, 213, 219, 223, 228, 247, 260, 266, 267, 281, 301, 326, 330, 357, 371, 372, 394, 405, 410, 417, 423, 432, 438, 444, 451, 456, 494, 517, 528, 555, 570, 590, 599, 605, 625, 746, 766, 774, 780], "ζ = 1/4*": [37, 41, 74, 97, 112, 135, 144, 155, 188, 196, 199, 212, 225, 237, 244, 255, 258, 260, 285, 302, 326, 334, 352, 363, 383, 398, 406, 409, 413, 427, 433, 437, 443, 457, 459, 489, 517, 523, 558, 578, 580, 602, 608, 623, 748, 761, 776, 780], "ζ = 1/2": [74, 74, 76, 76, 136, 136, 145, 145, 174, 174, 225, 225, 233, 233, 236, 236, 250, 250, 299, 299, 329, 329, 355, 355, 395, 395, 408, 408, 416, 416, 434, 434, 456, 456, 474, 474, 518, 518, 568, 568, 591, 591, 617, 617, 754, 754, 779, 779]}}, "density_of_states": {"bin_width_cm-1": 50, "percent_of_modes": [0, 1, 6, 10, 9, 8, 12, 11, 10, 7, 5, 6, 4, 3, 3, 3, 1, 0]}, "mean_frequency_cm-1": 383, "mean_frequency_by_element_cm-1": {"Sc": 297, "Ti": 304, "O": 433}, "debye_temperature_of_the_mean_frequency_K": 735, "widest_gap_cm-1": 0, "zero_point_energy_meV_per_atom": 71.3, "vibrational_free_energy_meV_per_atom": {"50 K": 71, "100 K": 70, "200 K": 64, "298 K": 50, "600 K": -26, "1000 K": -183}, "vibrational_entropy_J_per_K_mol_atoms": {"50 K": 0.5, "100 K": 2.9, "200 K": 9.9, "298 K": 16.5, "600 K": 31.3, "1000 K": 43.3}, "isochoric_heat_capacity_J_per_K_mol_atoms": {"50 K": 1.5, "100 K": 6.1, "200 K": 14.2, "298 K": 18.6, "600 K": 23.0, "1000 K": 24.2}, "isochoric_specific_heat_at_298_K_J_per_g_K": 0.683, "mean_on_site_force_constant_N_per_m": {"Sc": 280, "Ti": 332, "O": 210}, "rms_displacement_along_one_axis_at_298_K_Å": null, "rms_displacement_along_one_axis_at_0_K_Å": null, "rms_displacement_by_axis_at_298_K_Å": null}, "structure": {"cell": {"a": 3.872, "b": 10.256, "c": 10.063}, "sites": [["Sc", "8f", 0, 0.142, 0.0649], ["Ti", "4c", 0, 0.8222, 0.25], ["O", "4c", 0, 0.2634, 0.25], ["O", "8f", 0, 0.0488, 0.6205], ["O", "8f", 0, 0.2993, 0.5838]], "relaxed_in": "r²SCAN", "starting_structure": "a calculated one from the Open Quantum Materials Database"}, "ground_state": {"method": "r²SCAN", "program": "dft", "energy_above_hull_meV_per_atom": 7, "magnetic_order": "none"}, "notes_on_the_results": {"notes": ["No mode is imaginary at the wavevectors that were calculated. Between them the interpolation dips to 36i cm⁻¹ in a few modes, which is probably its own error. Calculated directly at q = (1/8, 1/8, 0), where it gave 10i, the lowest mode is 43 cm⁻¹.", "The zone's boundary is listed only where a wave doubles the cell. The softest mode there has 38% of its kinetic energy on Sc, 32% on Ti and 30% on O, and moves the atoms mostly along a. Ti moves furthest.", "The spectrum has no gap wider than 6 cm⁻¹.", "The displacements are unsettled and may be far off, and the sums at 50 to 200 K are less sure than the rest, since they rest on the longest waves, which the interpolation makes too soft.", "The remaining notes are on the crystal's structure and ground state.", "The crystal lies 7 meV per atom above another structure of this formula, one from the Materials Project in space group Cmc2_1."]}, "run_times": {"this_property": ["r²SCAN single point, 18 runs (16 atoms): from 16 s (120 k-points) to 34 s (64 k-points) on 4 vCPUs (AMD EPYC), summing to 8.0 min.", "r²SCAN single point, 62 runs: from 16 s (32 atoms, 32 k-points) to 2.6 min (128 atoms, 15 k-points) on 16 vCPUs (AMD EPYC), summing to 48 min.", "r²SCAN DFPT permittivity and Born charges with their ground state (16 atoms, 48 k-points, further k-points of its own for the field's response): 13 s on 16 vCPUs (AMD EPYC).", "phonopy, phonon spectrum and thermal properties from given force constants (16 atoms): 6 s on 4 vCPUs (AMD EPYC).", "phonopy, phonon density of states from given force constants (16 atoms): 4 s on 4 vCPUs (AMD EPYC).", "phonopy, phonon dispersion from given force constants (16 atoms): 2 s on 4 vCPUs (AMD EPYC).", "Together these used 13 vCPU-hours."]}}